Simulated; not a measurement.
{"formula": "HfVCr", "space_group": "Imma", "property": "a calculation that gave no result", "of": {"calculation": "small strains"}, "method": {"name": "small strains, for the crystal as relaxed in r²SCAN", "program": "The DFT code for the ground state"}, "notes": ["The remaining notes are on the crystal's structure and ground state.", "r²SCAN puts the magnetic metals Cr, Fe and Co too low in energy beside many of their compounds, so one that has been made can seem unstable, most of all where that element is among its competing phases.", "r²SCAN can give a metal moments that are too large, or that the real one lacks, and can choose the wrong order."], "caution": "The crystal's structure or ground state is in some doubt; see the notes after the results.", "structure": {"cell": {"a": 5.069, "b": 5.143, "c": 7.354}, "sites": [["Hf", "4e", 0, 0.25, 0.6259], ["V", "4a", 0, 0, 0], ["Cr", "4c", 0.25, 0.25, 0.25]], "relaxed_in": "r²SCAN", "starting_structure": "a calculated one from the Open Quantum Materials Database"}, "ground_state": {"method": "r²SCAN", "program": "dft", "energy_above_hull_meV_per_atom": 32, "magnetic_order": "antiferromagnetic"}, "notes_on_the_results": {"notes": ["A strained cell's electrons did not reach self-consistency.", "The remaining notes are on the crystal's structure and ground state.", "In its magnetic order, a distortion strains the crystal by up to 0.5%, which is averaged out in the structure that is given."]}, "run_times": {"this_calculation": ["r²SCAN relaxation in a fixed cell for the elastic constants, 8 runs (6 atoms, 2,366 k-points, spin-polarised): from 99 s (4 steps) to 2.9 min (3 steps) on 16 vCPUs (AMD EPYC), summing to 17 min.", "r²SCAN relaxation in a fixed cell for the elastic constants, 8 runs (6 atoms, 2,366 k-points, spin-polarised): from 7.3 min (1 step) to 14 min (5 steps) on 16 vCPUs (AMD EPYC), summing to 88 min.", "r²SCAN relaxation in a fixed cell for the elastic constants, with its SCF unconverged, 7 runs (6 atoms, 2,366 k-points, spin-polarised): from 11 min to 24 min on 16 vCPUs (AMD EPYC), summing to 2.1 h.", "Together these used 61 vCPU-hours."]}}